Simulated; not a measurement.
{"material": "amorphous Si₇₅Zr₁₇B₈ oxide", "nominal_atomic_percent": {"B": 2.7, "O": 66.22, "Si": 25.34, "Zr": 5.74}, "how_its_cells_were_made": "The learned potential PET-MAD-S 1.6 cooled 6 melts of about 99 atoms (starting temperature 4400 to 4500 K) at 120 K/ps, with its pressure corrected to DFT's, to 45% of their starting temperature, and then to 300 K in a few ps. VASP, in r²SCAN+rVV10 without spin, then relaxed each glass's atoms and volume at 0 K. Springs kept the hot anions from pairing. So fast a quench leaves more disorder than a real glass has, and the composition may really crystallise or unmix.", "cell": "Number 5 of 6. One cell's values scatter about the glass's.", "atoms_in_the_cell": {"B": 4, "O": 66, "Si": 25, "Zr": 5}, "structure": {"method": "A learned potential's quench, last relaxed in r²SCAN+rVV10 by our DFT code.", "cubic_cell_side_angstrom": 11.102, "positions_angstrom": {"B": [[8.37, 10.29, 6.59], [10.3, 2.18, 8.44], [6.15, 4.49, 9.48], [3.98, 6.88, 3.04]], "O": [[3.07, 4.45, 0.88], [4.23, 8.13, 10.75], [9.54, 8.93, 4.27], [8.23, 4.59, 4.66], [6.94, 1.13, 8.59], [3.17, 10.2, 3.34], [1.5, 3.79, 2.95], [6.63, 3.45, 2.24], [10.78, 8.48, 1.02], [5.53, 0.46, 6.45], [3.61, 3.47, 5.62], [0.47, 7.38, 3.18], [5.47, 2.93, 7.36], [0.23, 6.02, 8.36], [1.03, 9.97, 7.47], [2.43, 6.5, 9.67], [9.38, 10.7, 1.73], [7.57, 1.23, 0.06], [2.13, 7.51, 1.06], [8.25, 0.22, 5.63], [8.93, 5.13, 8.09], [7.54, 10.16, 3.41], [1.1, 3.1, 5.43], [1.68, 1.25, 3.42], [2.92, 3.0, 9.85], [8.05, 1.38, 3.29], [10.94, 1.09, 8.0], [7.05, 3.5, 9.8], [4.05, 3.12, 2.92], [3.69, 7.73, 4.08], [5.45, 9.63, 4.56], [4.83, 7.25, 2.04], [9.02, 6.51, 0.08], [1.84, 10.85, 1.16], [3.1, 9.5, 5.89], [7.47, 9.28, 6.5], [10.4, 2.27, 3.61], [4.34, 0.99, 8.78], [10.84, 3.38, 8.04], [4.96, 4.62, 10.12], [8.56, 9.15, 10.96], [5.92, 9.59, 1.13], [0.5, 10.03, 3.29], [9.27, 4.28, 1.58], [9.46, 10.17, 7.38], [10.88, 10.58, 10.64], [1.91, 9.12, 10.16], [3.38, 5.67, 3.15], [8.05, 7.5, 8.94], [2.34, 2.13, 7.5], [2.22, 7.51, 7.36], [0.73, 8.38, 5.47], [10.87, 0.17, 5.48], [6.43, 5.48, 8.58], [5.64, 0.97, 2.54], [6.91, 6.8, 4.04], [9.24, 2.11, 9.28], [2.27, 4.82, 7.38], [4.8, 2.46, 0.55], [7.61, 6.58, 6.43], [10.33, 4.46, 10.27], [5.75, 4.97, 5.62], [1.96, 0.61, 9.75], [6.63, 7.33, 0.11], [6.03, 2.52, 4.81], [0.19, 5.84, 1.12]], "Si": [[1.8, 8.85, 6.58], [10.88, 10.92, 7.05], [7.75, 6.21, 8.02], [10.36, 4.78, 8.7], [0.88, 2.61, 3.89], [5.56, 1.34, 7.78], [1.84, 10.89, 2.78], [1.83, 6.17, 8.18], [5.21, 3.46, 5.84], [1.41, 10.57, 10.7], [2.27, 3.42, 6.52], [8.06, 7.63, 10.56], [5.32, 2.53, 2.1], [2.68, 7.78, 10.64], [2.98, 4.26, 2.49], [7.69, 2.01, 9.74], [7.13, 5.64, 5.16], [0.62, 7.3, 1.58], [9.93, 5.25, 0.51], [5.38, 8.1, 0.78], [9.93, 9.75, 0.53], [3.87, 9.27, 4.48], [3.95, 3.63, 10.9], [2.87, 1.66, 8.95], [0.02, 8.64, 4.08]], "Zr": [[7.4, 8.6, 4.66], [7.19, 11.04, 1.52], [8.42, 3.38, 3.09], [6.36, 0.57, 4.63], [9.6, 0.16, 3.9]]}}, "density": {"method": "The volume that VASP's r²SCAN+rVV10 gave after the learned potential's quench.", "known_error": "It was 4% from the measured density (root mean square) in 45 oxide glasses and dense films.", "g_per_cm3": 2.74}, "thermal_conductivity": {"method": "Calculated by the harmonic theory of Allen and Feldman, in r²SCAN+rVV10 without spin, by our plane-wave PAW DFT code. That relaxed the cell's atoms again at its volume, to 0.003 eV/Å, and found its force constants by perturbation theory, at 500 eV and Γ. They were interpolated to 4×4×4 wavevectors, with the long-ranged forces of the Born charges. A mode's diffusivity sums its couplings to the others by the heat flux, and we gave that sum's delta function a Gaussian's standard deviation of 1.5 meV, which is four spacings of the lower half of the modes. The modes have Bose–Einstein statistics, and the structure is frozen at every temperature. Anharmonicity, the long free paths of sound waves, any electrons' heat and a film's interfaces are left out.", "known_error": "It usually reads low, and it failed its check on films. For about 55 bulk oxide glasses at room temperature, it gave a median 0.8 of the measured value, and 0.65 to 1.1 for eight in ten. About a quarter of those were measured as diffusivities, which we multiplied by our own heat capacities. For 19 oxide and nitride films the median was 0.8 too, but that range was 0.5 to 1.6, and it predicted the changes between one laboratory's films no better than assuming none. In–Zn and In–Ga–Zn oxides read 0.45 to 0.75, and no oxide of Hf or Zr could be checked. Other temperatures are nearly unchecked, and the cold values can be much lower still, as Si₃N₄'s was at 100 K.", "cautions": ["Some of these results are doubtful; see the notes after them."], "at_300_k_w_per_m_k": 0.844, "along_x_y_and_z_at_300_k_w_per_m_k": [0.839, 0.812, 0.882], "by_temperature_w_per_m_k": {"100 K": 0.429, "150 K": 0.591, "200 K": 0.703, "250 K": 0.784, "300 K": 0.844, "400 K": 0.928, "500 K": 0.981, "600 K": 1.02}, "notes_on_the_results": {"cautions": ["In this cell, some interpolated modes away from Γ are imaginary, and are left out.", "It had an imaginary mode of 19.7 cm⁻¹ at Γ, and was pushed along that and relaxed again."]}}, "dielectric_response": {"method": "Perturbation theory in r²SCAN+rVV10 by our DFT code, on a shifted 2×2×2 mesh, with the ions' part from the harmonic modes at Γ. One soft mode can dominate that part in a cell.", "known_error": "These weren't themselves checked against measurements. In 356 oxide cells both constants were a median 2% above those of a method in VASP, whose static constant erred by about 25% against measured oxides. That one was 1.6 to 1.8 times too high for five of nine films with much La or Zr, and only 0.4 to 0.6 of the four highest measured constants, those of Nb₂O₅, SrTa₂O₆, LaLuO₃ and a bismuth borate.", "electronic_dielectric_constant": 2.5, "static_dielectric_constant": 5.46, "mean_born_charges_e": {"B": 2.31, "O": -1.74, "Si": 3.39, "Zr": 4.23}}, "run_times": ["r²SCAN+rVV10 relaxation, perturbation theory with a field and Allen–Feldman sums in our DFT code (100 atoms): 805 s on 16 vCPUs (AMD EPYC)."]}